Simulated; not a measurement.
{"formula": "NbSe3", "space_group": "P2_1/m", "property": "the elastic constants, and the bulk, shear and Young's moduli", "method": {"name": "small strains, starting from the crystal as relaxed in revPBE", "program": "our DFT code", "run_in": "revPBE", "as_run": ["Our DFT code strained the relaxed crystal, in revPBE."], "by_quantity": ["elastic constant C₁₁, elastic constant C₁₂, elastic constant C₁₃, elastic constant C₃₃, elastic constant C₄₄, elastic constant C₆₆: revPBE; from a calculation that gave no moduli"], "in_general": "The cell is strained slightly along each independent direction, its atoms are relaxed, and the elastic constants are read from the stresses, in the ground state's own method and magnetic order. The moduli are Hill's means for a dense polycrystal at 0 K. They say how a perfect crystal gives at first, and nothing of when it yields or breaks. Our DFT code, VASP or ABINIT gives the forces and stresses, and our own scripts fit the constants to them. Outside our DFT code they also relax the atoms, and they correct VASP's stress for its cutoff."}, "notes": ["Our DFT code strained the relaxed crystal, in revPBE."], "caution": "Some of these results are doubtful; see the notes after them.", "structure": {"cell": {"a": 13.276, "b": 3.529, "c": 17, "beta": 117.48}, "sites": [["Nb", "2e", 0.0027, 0.25, 0.3831], ["Nb", "2e", 0.3831, 0.25, 0.0416], ["Nb", "2e", 0.3426, 0.25, 0.7085], ["Se", "2e", 0.1084, 0.25, 0.5678], ["Se", "2e", 0.4848, 0.25, 0.224], ["Se", "2e", 0.4482, 0.25, 0.9071], ["Se", "2e", 0.6597, 0.25, 0.4083], ["Se", "2e", 0.8296, 0.25, 0.5835], ["Se", "2e", 0.7776, 0.25, 0.2506], ["Se", "2e", 0.7692, 0.25, 0.069], ["Se", "2e", 0.7393, 0.25, 0.919], ["Se", "2e", 0.995, 0.25, 0.7341]], "relaxed_in": "revPBE", "starting_structure": "a measured one from the Crystallography Open Database"}, "values": {"bulk_modulus_in_GPa": null, "shear_modulus_in_GPa": null, "Young's_modulus_in_GPa": null}, "notes_on_the_results": {"notes": ["Elastic constants in GPa (atoms relaxed under strains of about 2%, x along a and y in the plane of a and b): C₁₁ = 1.0, C₁₂ = 1.3, C₁₃ = 5.2, C₂₂ = 101, C₂₃ = 9.0, C₃₃ = 39.6, C₄₄ = 20.3, C₅₅ = 5.2, C₆₆ = 2.7, C₁₅ = 1.7, C₂₅ = 3.1, C₃₅ = 14.2, C₄₆ = 7.4.", "No moduli are given, since a strain in the proportions ε₁ = 1, ε₃ = ε₅ = −0.1 costs too little to tell whether the crystal is mechanically stable.", "A strain moves atoms by up to 0.18 Å, so a constant may depend on the strain's size."], "on_the_method": {"caveats": ["Its layers, chains or molecules are all but unbound in this functional, so its volume probably depends on where the relaxation stopped."]}}, "run_times": {"this_calculation": ["Our DFT code, revPBE relaxation in a fixed cell for the elastic constants, 9 runs (24 atoms, 240 k-points): from 4.4 min (7 steps) to 13 min (8 steps) on 16 vCPUs (AMD EPYC), summing to 70 min.", "Our DFT code, revPBE single point for the elastic constants (24 atoms, 240 k-points): 2.7 min on 16 vCPUs (Intel Xeon).", "Together these used 19 vCPU-hours."]}}